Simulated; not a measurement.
{"material": "amorphous SiO₂/largely crystalline HfO₂ with an oxide layer of Lu", "family": "dipole layers between amorphous silica and largely crystalline hafnia", "design": {"dopant": "Lu", "codopant": null, "share": 50}, "added_cations_1e14_per_cm2": {"Lu": 7.26}, "method": "Learned potentials made this structure. NEP89 quenched the two films, and PET-MAD relaxed them, and then, with every mass set to 25 u, melted the middle of the stack at 5000 K, held it at 3200 K for 4.5 ps, cooled it to 1400 K in 9 ps and then to 100 K, and relaxed it. r²SCAN at 500 eV (PAW, Γ point, dipole correction) then relaxed it for up to 12 steps, towards 0.12 eV/Å. Atoms tagged 0 stayed where the potentials put them, and those tagged 2 moved as one body. The undoped stacks' and crystalline oxides' values were calculated beforehand in the DFT code, with the same PAW files. A threshold shift is the vacuum step of a blank, which is the same stack with a layer of HfO₂, less this stack's.", "check_against_measurements": "This method missed its check: for six elements, differences between mean shifts were 0.32 V off, where 0.25 was allowed and predicting no change gives 0.44. That supports a large change's direction, and not its size. The other quantities are unchecked. No measured shift was compared for Lu.", "limits": "There is no silicon channel, gate metal or fixed charge, and the layer was put at the interface by hand. The potentials have no explicit long-range electrostatics. PET-MAD's energies favour large dipoles more than r²SCAN's do, so it probably exaggerates differences between layers. The slab's free faces can set its gap. The melt's height is fixed by an assumed volume for each oxide, which the added thickness mostly repeats.", "note": "This is one small glass. Its step scatters from glass to glass by 0.6 to 1.2 V, depending on the layer, so only the mean of many is a prediction. A state's shares are as the DFT code divides it among the atoms, and another division would give other shares.", "zero_of_the_shifts": "The blank only adds HfO₂ to HfO₂, which should shift nothing, yet its vacuum step lies 0.26 ± 0.05 V from that of the stack with no layer, for an unknown cause. So the zero of these shifts is unsure by about that much, and those from the blank were mostly more negative than the measured ones. This layer's mean shift is negative from the blank and positive from the stack with no layer, so the calculation doesn't show which way it moves a threshold.", "threshold_shift_of_all_cells_V": {"mean": -0.252, "standard_error": 0.076, "cells": 128, "mean_from_the_stack_with_no_layer": 0.013}, "r2SCAN": {"vacuum_step_hafnia_less_silica_eV": -1.622, "slab_gap_eV": 4.003, "highest_filled_state_shares": {"O": 0.94, "Si": 0.0, "Hf": 0.05, "Lu": 0.01}, "lowest_empty_state_shares": {"O": 0.41, "Si": 0.0, "Hf": 0.58, "Lu": 0.01}, "threshold_shift_V": -0.302, "largest_force_left_eV_per_angstrom": 0.237, "dopants": {"Lu": {"effective_coordination_number": 5.4, "oxygen_bond_angstrom": 2.222, "share_of_its_oxygens_on_Si": 0.52, "share_of_its_oxygens_on_Hf": 0.59}}, "Si_O_Si_bridges": 40, "oxygens_on_one_Si": 16, "O_O_bonds": 0}, "structure_from_the_learned_potentials": {"cell_angstrom": [10.5, 10.5, 29.0], "elements": "O O O O O Si O Si O O O O Si O Si O Si O Si O O O O Si O Si Si Si O Si O O O Si O Si Si O Si Si O O Si O O Si O Si O O O O O O O Si Si O O O O Si O O O O O O Si O O Si O O O O Hf O Hf Hf Hf Hf O O O O O O O Hf O O O O O O Hf O Hf Hf O O O O O O Hf O O O O Hf O Hf O O O Hf O Hf O O O O Hf O O O O O Hf Hf Hf O O Hf Hf O O Hf O Hf Hf Hf O O O Lu Lu O O Lu Lu Lu O O Lu O O O Lu O O Lu", "tags": "11101000101010011001111111101001000111111101001000110011101000000100001011211122222121222121112122121111212211212121222222112212221211111211211211111111111111111111", "positions_angstrom": [[5.133, 10.315, 10.802], [7.006, 8.651, 10.913], [5.402, 6.446, 11.478], [7.817, 4.798, 8.114], [0.385, 4.434, 12.252], [1.522, 1.25, 6.363], [5.402, 3.393, 7.857], [4.64, 0.647, 6.494], [6.345, 9.867, 13.124], [2.52, 8.545, 5.543], [4.064, 4.8, 9.855], [1.077, 5.396, 6.843], [4.33, 0.624, 9.616], [9.558, 6.74, 8.075], [8.636, 4.002, 6.957], [0.652, 3.01, 9.875], [2.173, 7.631, 11.671], [3.071, 0.876, 6.249], [10.462, 2.067, 8.716], [2.95, 8.776, 12.479], [0.666, 7.553, 12.235], [7.506, 6.486, 9.96], [4.034, 1.999, 10.504], [10.23, 3.843, 10.936], [0.384, 8.177, 15.07], [7.48, 6.967, 14.345], [6.574, 10.054, 11.525], [1.106, 8.886, 6.26], [7.525, 0.758, 11.138], [4.436, 5.568, 5.862], [0.708, 10.421, 5.8], [0.493, 2.048, 14.68], [4.964, 9.688, 5.86], [10.241, 6.297, 6.655], [1.336, 2.779, 5.757], [1.346, 7.056, 15.788], [4.169, 5.396, 11.349], [9.552, 1.005, 9.537], [3.911, 2.501, 12.092], [9.092, 1.178, 11.119], [2.871, 6.152, 11.905], [9.594, 5.088, 10.1], [2.011, 4.146, 6.39], [6.019, 6.772, 15.037], [1.316, 8.785, 7.887], [4.153, 4.334, 8.341], [2.369, 2.215, 12.614], [5.995, 3.208, 6.332], [0.04, 7.7, 5.877], [4.352, 5.691, 7.482], [9.076, 2.78, 11.399], [7.636, 6.91, 12.7], [7.597, 3.036, 6.226], [9.241, 5.176, 5.988], [2.377, 7.81, 10.049], [2.025, 1.993, 14.209], [6.861, 7.102, 11.276], [9.753, 3.099, 7.698], [1.12, 5.597, 15.104], [5.626, 4.54, 5.467], [3.855, 8.33, 7.782], [4.02, 8.399, 6.152], [4.667, 7.1, 5.416], [5.421, 1.825, 5.728], [1.115, 1.322, 7.908], [2.986, 10.259, 9.391], [2.792, 3.655, 7.743], [5.012, 0.698, 8.078], [2.661, 8.774, 8.804], [3.067, 4.83, 5.348], [4.371, 4.051, 12.242], [8.626, 5.834, 9.043], [1.993, 8.225, 19.57], [6.416, 8.412, 19.538], [2.329, 2.05, 23.651], [5.637, 4.364, 16.107], [4.267, 8.1, 19.619], [0.309, 2.005, 17.87], [7.579, 8.447, 23.224], [2.327, 5.861, 22.129], [0.578, 8.448, 23.227], [0.579, 3.197, 23.226], [7.579, 6.974, 21.836], [9.329, 6.076, 20.06], [0.578, 9.699, 21.642], [0.65, 4.607, 18.513], [0.579, 1.726, 21.836], [5.83, 7.302, 23.65], [0.579, 4.449, 21.644], [7.409, 3.148, 19.778], [9.326, 9.741, 23.598], [0.88, 9.739, 17.375], [2.14, 0.682, 19.978], [3.871, 1.476, 17.304], [9.327, 2.05, 23.65], [9.41, 0.254, 20.019], [4.079, 8.447, 23.227], [7.577, 1.725, 21.836], [4.035, 1.4, 19.271], [5.828, 5.861, 22.128], [9.302, 3.516, 16.333], [9.36, 10.479, 15.589], [7.892, 9.768, 17.431], [2.852, 2.982, 15.183], [2.328, 7.301, 23.652], [5.307, 3.095, 19.377], [5.827, 0.612, 22.126], [9.328, 7.3, 23.652], [4.022, 9.743, 18.614], [5.661, 5.926, 20.053], [4.076, 4.447, 21.645], [4.439, 6.066, 16.285], [7.578, 9.698, 21.64], [8.932, 1.628, 16.777], [4.076, 9.697, 21.643], [2.762, 3.075, 19.572], [2.326, 9.742, 23.6], [2.328, 0.612, 22.127], [0.579, 6.975, 21.837], [9.328, 0.612, 22.125], [5.828, 2.051, 23.651], [5.828, 4.493, 23.602], [5.884, 0.647, 20.034], [8.162, 8.305, 14.97], [7.578, 3.197, 23.227], [4.078, 1.725, 21.837], [2.911, 7.488, 15.835], [4.078, 6.974, 21.84], [7.576, 4.448, 21.643], [2.325, 4.492, 23.603], [7.555, 10.175, 19.376], [9.328, 5.861, 22.127], [7.554, 6.661, 19.258], [9.718, 8.346, 18.956], [7.096, 1.668, 15.761], [0.696, 9.793, 19.379], [0.656, 6.548, 19.234], [9.328, 4.49, 23.6], [2.495, 5.867, 20.028], [9.491, 8.565, 16.807], [5.829, 9.743, 23.6], [0.645, 2.927, 19.613], [3.977, 4.664, 19.277], [4.078, 3.196, 23.228], [2.35, 0.353, 14.53], [0.59, 6.984, 17.238], [8.541, 5.77, 14.67], [4.187, 10.113, 13.398], [6.974, 10.091, 15.253], [7.463, 4.703, 18.589], [3.276, 4.792, 17.339], [4.972, 2.379, 15.633], [0.226, 10.224, 13.998], [10.35, 6.011, 13.364], [7.764, 1.669, 18.454], [9.307, 3.037, 20.214], [1.057, 3.724, 16.457], [4.747, 1.718, 13.263], [4.626, 6.963, 17.999], [4.839, 10.095, 15.441], [3.076, 10.002, 16.679], [8.136, 6.91, 17.362], [9.891, 0.322, 12.215], [7.728, 4.894, 16.448]]}, "structure_after_r2SCAN": {"cell_angstrom": [10.5, 10.5, 29.0], "elements": "O O O O O Si O Si O O O O Si O Si O Si O Si O O O O Si O Si Si Si O Si O O O Si O Si Si O Si Si O O Si O O Si O Si O O O O O O O Si Si O O O O Si O O O O O O Si O O Si O O O O Hf O Hf Hf Hf Hf O O O O O O O Hf O O O O O O Hf O Hf Hf O O O O O O Hf O O O O Hf O Hf O O O Hf O Hf O O O O Hf O O O O O Hf Hf Hf O O Hf Hf O O Hf O Hf Hf Hf O O O Lu Lu O O Lu Lu Lu O O Lu O O O Lu O O Lu", "tags": "11101000101010011001111111101001000111111101001000110011101000000100001011211122222121222121112122121111212211212121222222112212221211111211211211111111111111111111", "positions_angstrom": [[5.048, 10.375, 10.778], [6.877, 8.712, 10.505], [5.311, 6.568, 11.343], [7.817, 4.798, 8.114], [0.511, 4.394, 12.176], [1.522, 1.25, 6.363], [5.402, 3.393, 7.857], [4.64, 0.647, 6.494], [6.42, 9.736, 12.859], [2.52, 8.545, 5.543], [3.964, 4.856, 9.832], [1.077, 5.396, 6.843], [4.276, 0.669, 9.557], [9.558, 6.74, 8.075], [8.636, 4.002, 6.957], [0.649, 3.013, 9.854], [2.123, 7.656, 11.6], [3.071, 0.876, 6.249], [10.462, 2.067, 8.716], [2.683, 8.919, 12.434], [0.578, 7.599, 12.077], [7.389, 6.485, 9.769], [4.048, 2.094, 10.349], [10.234, 3.827, 10.926], [0.546, 7.894, 14.787], [7.583, 6.979, 13.982], [6.574, 10.058, 11.293], [1.106, 8.886, 6.26], [7.492, 0.798, 10.973], [4.436, 5.568, 5.862], [0.708, 10.421, 5.8], [0.638, 2.143, 14.593], [4.964, 9.688, 5.86], [10.241, 6.297, 6.655], [1.336, 2.779, 5.757], [1.645, 7.003, 15.618], [4.121, 5.466, 11.308], [9.524, 1.001, 9.465], [3.948, 2.546, 11.95], [9.08, 1.152, 11.039], [2.854, 6.233, 11.973], [9.523, 5.088, 10.164], [2.011, 4.146, 6.39], [6.11, 6.833, 14.628], [1.316, 8.785, 7.887], [4.153, 4.334, 8.341], [2.446, 2.101, 12.452], [5.995, 3.208, 6.332], [0.04, 7.7, 5.877], [4.352, 5.691, 7.482], [9.114, 2.738, 11.412], [7.648, 7.058, 12.363], [7.597, 3.036, 6.226], [9.241, 5.176, 5.988], [2.425, 7.766, 10.016], [2.118, 1.868, 14.057], [6.774, 7.193, 11.027], [9.753, 3.099, 7.698], [1.569, 5.547, 14.891], [5.626, 4.54, 5.467], [3.855, 8.33, 7.782], [4.02, 8.399, 6.152], [4.667, 7.1, 5.416], [5.421, 1.825, 5.728], [1.115, 1.322, 7.908], [2.946, 10.268, 9.387], [2.792, 3.655, 7.743], [5.012, 0.698, 8.078], [2.661, 8.774, 8.804], [3.067, 4.83, 5.348], [4.333, 4.11, 12.182], [8.626, 5.834, 9.043], [2.275, 8.091, 19.165], [6.814, 8.31, 19.179], [2.808, 1.942, 23.234], [5.88, 4.326, 15.712], [4.787, 7.941, 19.227], [0.756, 1.917, 17.433], [8.057, 8.34, 22.807], [2.806, 5.754, 21.712], [1.057, 8.341, 22.81], [1.058, 3.089, 22.809], [8.058, 6.867, 21.419], [9.797, 6.078, 19.64], [1.057, 9.591, 21.225], [1.171, 4.421, 18.275], [1.058, 1.618, 21.42], [6.308, 7.195, 23.233], [1.058, 4.341, 21.227], [7.921, 2.882, 19.291], [9.805, 9.634, 23.181], [1.225, 9.595, 16.997], [2.502, 0.587, 19.527], [4.218, 1.416, 16.998], [9.806, 1.942, 23.233], [9.897, 0.287, 19.64], [4.558, 8.34, 22.81], [8.056, 1.617, 21.419], [4.504, 1.288, 18.914], [6.306, 5.753, 21.711], [9.75, 3.68, 16.016], [9.746, 10.321, 15.181], [7.955, 9.586, 16.928], [3.111, 2.805, 14.928], [2.807, 7.193, 23.236], [5.774, 2.982, 18.901], [6.306, 0.504, 21.709], [9.807, 7.193, 23.235], [4.438, 9.624, 18.284], [6.072, 5.859, 19.633], [4.555, 4.339, 21.228], [4.687, 6.017, 15.88], [8.057, 9.59, 21.224], [9.538, 1.695, 16.096], [4.555, 9.59, 21.226], [3.228, 2.963, 19.266], [2.805, 9.635, 23.184], [2.806, 0.504, 21.71], [1.057, 6.868, 21.42], [9.807, 0.505, 21.708], [6.307, 1.944, 23.234], [6.306, 4.385, 23.186], [6.44, 0.61, 19.602], [8.374, 8.254, 14.588], [8.057, 3.089, 22.81], [4.557, 1.617, 21.42], [3.16, 7.577, 15.623], [4.557, 6.866, 21.423], [8.055, 4.34, 21.226], [2.804, 4.384, 23.186], [8.083, 10.031, 18.88], [9.807, 5.754, 21.711], [7.985, 6.551, 18.861], [9.699, 8.527, 18.534], [7.537, 1.729, 15.299], [1.057, 9.666, 18.966], [1.174, 6.313, 18.94], [9.806, 4.383, 23.183], [3.051, 5.798, 19.644], [9.652, 8.499, 16.42], [6.308, 9.635, 23.183], [1.101, 2.64, 19.253], [4.446, 4.516, 18.868], [4.557, 3.089, 22.811], [2.419, 0.252, 14.326], [0.855, 6.885, 17.03], [8.571, 5.698, 14.239], [4.288, 10.148, 13.134], [7.282, 10.129, 14.903], [7.898, 4.573, 18.253], [3.565, 4.725, 16.988], [5.272, 2.289, 15.288], [0.556, 9.674, 13.42], [10.54, 5.952, 13.352], [8.395, 1.546, 17.895], [9.783, 2.995, 19.84], [1.518, 3.734, 16.232], [4.9, 1.742, 13.002], [5.037, 6.857, 17.567], [5.097, 10.27, 15.097], [3.384, 9.924, 16.416], [8.435, 6.774, 16.931], [9.883, 0.208, 12.045], [7.989, 4.754, 16.101]]}, "run_times": ["melt and quench of 2 cells with the learned potential PET-MAD, 64 runs (164 atoms): 2,737 to 4,659 s each on 4 vCPUs (AMD EPYC, Intel Xeon).", "r²SCAN relaxation, 128 runs (164 atoms): 130 to 1,307 s each on 16 vCPUs (AMD EPYC, Intel Xeon).", "HSE06 single point, 4 runs (164 atoms): 473 to 563 s each on 16 vCPUs (AMD EPYC)."]}